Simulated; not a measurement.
{"formula": "Sr2MnSb2", "space_group": "Pnma", "property": "band gap", "method": {"name": "HSE06, without phonons or spin–orbit coupling, but for the values that name the coupling", "program": "dft", "known_error": "We have no test on such magnets, and in our tests on 44 magnetic insulators of 3d metals HSE06 missed the measured gap by 0.7 eV on average."}, "notes": ["That is with the moments along c, and is only an estimate, since a magnet's band edges may be other states in the two methods.", "Coordinates of k are in the reciprocal axes of the conventional cell.", "The remaining notes are on the crystal's structure and ground state.", "r²SCAN+rVV10 can choose the wrong magnetic order, or give one to a crystal that really has none."], "values": {"band_gap_eV": 1.39, "gap_type": "indirect", "valence_top_at": "Γ", "conduction_bottom_at": "zone-boundary point k = (0, 0, 0.5)", "least_direct_gap_eV": 1.45, "least_direct_gap_at": "Γ", "band_gap_with_spin_orbit_eV": 1.31}, "structure": {"cell": {"a": 15.971, "b": 14.508, "c": 8.255}, "sites": [["Sr", "4c", 0.1256, 0.25, 0.0035], ["Sr", "4c", 0.3733, 0.25, 0.0923], ["Sr", "8d", 0.1091, 0.0597, 0.6264], ["Sr", "8d", 0.1146, 0.5987, 0.0875], ["Mn", "4c", 0.0783, 0.25, 0.4033], ["Mn", "8d", 0.2024, 0.0876, 0.2586], ["Sb", "4c", 0.0013, 0.25, 0.707], ["Sb", "4c", 0.2478, 0.25, 0.4163], ["Sb", "8d", 0.0254, 0.0961, 0.2413], ["Sb", "8d", 0.2485, 0.5691, 0.4331]], "relaxed_in": "r²SCAN+rVV10", "starting_structure": "a measured one from the Crystallography Open Database"}, "ground_state": {"method": "r²SCAN+rVV10", "program": "dft", "energy_above_hull_meV_per_atom": 0, "band_gap_eV": 0.98, "band_gap_with_spin_orbit_eV": 0.9, "magnetic_order": "antiferromagnetic"}, "notes_on_the_results": {"notes": ["The gap with spin–orbit coupling is HSE06's, less the 0.08 eV that the coupling takes from the gap in r²SCAN+rVV10 on this structure."]}, "run_times": {"this_property": ["HSE06 single point with band energies (60 atoms, 2 k-points, bands at 2 k-points, spin-polarised): 1.7 min on 32 vCPUs (AMD EPYC).", "HSE06 single point (60 atoms, 2 k-points, spin-polarised): 55 s on 32 vCPUs (AMD EPYC).", "Together these used 84 vCPU-minutes."]}}